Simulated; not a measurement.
{"formula": "Ba2SnVO6", "space_group": "I4/mmm", "property": "dielectric response", "method": {"name": "r²SCAN+U (U = 1 eV on V) finite displacements for the vibrations and the Born charges, by forces and Berry phases, and HSE06 perturbation theory for the electronic permittivity, at 0 K, in its magnetic order and averaged over that order's domains", "program": "dft", "known_error": "In our tests of this method on magnetic insulators in which HSE06 gave a value, most of them with a U, the electronic permittivity was typically 5% from the measured one (12 crystals, whose mean errors reached 10%), and the static one typically 7% (15, many measured at room temperature, whose mean errors reached 21%)."}, "notes": ["Perturbation theory here doesn't take r²SCAN with spin, so the electronic permittivity is HSE06's, on the same structure.", "The indices and the reflectance, at normal incidence, hold well below the gap and above the vibrations, and the polarisability is by Clausius and Mossotti's relation. A single permittivity is a mean over directions, and the single index and the reflectance follow from the mean electronic permittivity. The principal indices are listed lowest first, and the birefringence is their spread.", "Tensors have x along a and y in the plane of a and b, and a Born tensor is that of the atom at its site's listed position, with a row for each direction of the field. An element's sites are numbered in the structure's order.", "The listed frequencies are harmonic, at Γ and transverse, with each degenerate set given once. Stability away from Γ wasn't calculated.", "The values leave out spin–orbit coupling.", "The remaining notes are on the crystal's structure and ground state.", "r²SCAN+U can choose the wrong magnetic order, or give one to a crystal that really has none.", "A U can give moments to a compound with one d electron that really has none, as it does the metal SrVO₃, and VO₂, whose ions really pair."], "caution": "Some of these results are doubtful; see the notes after them.", "values": {"static_permittivity": 27.8, "electronic_permittivity": 4.77, "ionic_permittivity": 23.0, "refractive_index": 2.18, "principal_refractive_indices": [2.154, 2.154, 2.239], "birefringence": 0.085, "reflectance_below_the_gap": 0.138, "electronic_polarisability_Å3_per_formula_unit": 17.6, "static_permittivity_tensor": [[24.2, 0, 0], [0, 24.2, 0], [0, 0, 34.9]], "electronic_permittivity_tensor": [[4.64, 0, 0], [0, 4.64, 0], [0, 0, 5.01]], "born_charges_e": [{"site": "Ba", "mean": 2.77, "tensor": [[2.73, 0, 0], [0, 2.73, 0], [0, 0, 2.86]]}, {"site": "Sn", "mean": 5.38, "tensor": [[5.17, 0, 0], [0, 5.17, 0], [0, 0, 5.79]]}, {"site": "V", "mean": 5.69, "tensor": [[5.28, 0, 0], [0, 5.28, 0], [0, 0, 6.52]]}, {"site": "O1", "mean": -2.95, "tensor": [[-1.96, 0, 0], [0, -1.96, 0], [0, 0, -4.92]]}, {"site": "O2", "mean": -2.68, "tensor": [[-3.0, -1.07, 0], [-1.07, -3.0, 0], [0, 0, -2.05]]}], "infrared_active_frequencies_cm-1": [148, 154, 214, 257, 271, 310, 374, 528, 540], "permittivity_that_each_adds": [0.62, 2.33, 8.18, 7.99, 1.54, 0.42, 0.41, 0.76, 0.78], "other_optical_frequencies_cm-1": [128, 130, 146, 153, 268, 359, 389, 444, 458, 754], "highest_polar_longitudinal_frequency_cm-1": 744}, "structure": {"cell": {"a": 5.768, "c": 7.969}, "sites": [["Ba", "4d", 0, 0.5, 0.25], ["Sn", "2a", 0, 0, 0], ["V", "2b", 0, 0, 0.5], ["O", "4e", 0, 0, 0.2656], ["O", "8h", 0.2523, 0.2523, 0]], "relaxed_in": "r²SCAN+U (U = 1 eV on V)", "starting_structure": "a calculated one from the Alexandria database"}, "ground_state": {"method": "r²SCAN+U", "program": "dft", "energy_above_hull_meV_per_atom": 86, "magnetic_order": "antiferromagnetic"}, "notes_on_the_results": {"notes": ["Of the 23.0 that the ions add to the mean permittivity, 8.18 comes from the vibration at 214 cm⁻¹ (kinetic energy 66% O and 34% Sn), 7.99 from that at 257 cm⁻¹ (72% O, 15% V and 13% Sn) and 2.33 from that at 154 cm⁻¹ (49% Ba, 26% Sn and 18% O). The lowest vibration that adds 0.1 or more is at 148 cm⁻¹ (49% Ba, 30% Sn and 12% O), and adds 0.62. The polar vibrations' mean frequency, weighted by what each adds and taken over inverse squares, is 224 cm⁻¹.", "The lowest optical vibration's kinetic energy is 100% Ba, and the highest one's 100% O.", "Where the gap without exact exchange is narrow or closed, as it is here, HSE06's electronic permittivity can be far off.", "The structure's symmetry forbids piezoelectricity.", "For comparison, the crystal was relaxed again and calculated wholly in PBEsol, with a U of 2.4 eV on V. Its volume there is 1.4% smaller. Its gap on the k-mesh is then 1.10 eV. That gives a mean electronic permittivity of 5.62 and a static one of 29.8, with the lowest vibration at 116 cm⁻¹. That relaxation, and any run in PBEsol with phonons or Berry phases, count in this record's times, but not in its values."]}, "run_times": {"this_property": ["r²SCAN+U finite-difference Γ-point phonons with their ground state (20 atoms, 96 k-points, spin-polarised): 6.1 min on 16 vCPUs (Intel Xeon).", "r²SCAN+U single point with Berry-phase polarisation, 16 runs (20 atoms, 245 k-points, spin-polarised): 14 s to 2.2 min each on 16 vCPUs (Intel Xeon), summing to 17 min.", "HSE06 single point (20 atoms, 32 k-points, spin-polarised): 3.1 min on 16 vCPUs (Intel Xeon).", "HSE06 DFPT permittivity and Born charges with their ground state (20 atoms, 32 k-points, further k-points of its own for the field's response, spin-polarised): 4.1 min on 32 vCPUs (Intel Xeon).", "PBEsol+U single point, 4 runs (20 atoms, 32 k-points, spin-polarised): from 8 s to 18 s (both of those: light settings) on 4 vCPUs (Intel Xeon), summing to 48 s.", "PBEsol+U search for the lowest filling of the orbitals, 2 runs (20 atoms, spin-polarised, light settings): 6 s (16 k-points) and 47 s (8 k-points) on 4 vCPUs (Intel Xeon).", "PBEsol+U relaxation (20 atoms, 32 k-points, spin-polarised, 8 steps): 24 s on 4 vCPUs (Intel Xeon).", "PBEsol+U relaxation (20 atoms, 150 k-points, spin-polarised, 2 steps): 18 s on 16 vCPUs (Intel Xeon).", "PBEsol+U single point with band energies, 3 runs (20 atoms, 150 k-points, spin-polarised): from 17 s (bands at 13 k-points) to 26 s (bands at 59 k-points) on 16 vCPUs (Intel Xeon), summing to 61 s.", "PBEsol+U DFPT Γ-point phonons, permittivity and Born charges with their ground state (20 atoms, 96 k-points, further k-points of its own for the field's response, spin-polarised): 3.1 min on 16 vCPUs (Intel Xeon).", "Together these used 10 vCPU-hours."]}}